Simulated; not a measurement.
{"material": "amorphous Fe₄₈P₂₅Co₂₂Si₅", "nominal_atomic_percent": {"Co": 22.0, "Fe": 48.0, "P": 25.0, "Si": 5.0}, "how_its_cells_were_made": "The learned potential PET-OMat-S 1.0 cooled 4 melts of about 100 atoms (starting temperature 1500 to 1700 K) at 16 to 19 K/ps, with its pressure corrected to DFT's, to 45% of their starting temperature, and then to 300 K in a few ps. VASP, in r²SCAN at one k-point, with collinear spin from a ferromagnetic start, then relaxed each glass's atoms and volume at 0 K. So fast a quench leaves more disorder than a real glass has, and the composition may really crystallise or unmix.", "cell": "Number 3 of 4. One cell's values scatter about the glass's.", "atoms_in_the_cell": {"Co": 22, "Fe": 47, "P": 24, "Si": 5}, "structure": {"method": "A learned potential's quench, relaxed in r²SCAN by VASP.", "cubic_cell_side_angstrom": 10.401, "positions_angstrom": {"Co": [[6.72, 8.31, 1.06], [4.41, 6.78, 0.7], [6.47, 5.08, 5.16], [4.03, 10.4, 2.08], [3.14, 9.53, 5.58], [8.86, 3.85, 0.2], [5.34, 7.7, 7.39], [0.69, 4.97, 0.9], [1.69, 10.2, 7.59], [9.32, 9.25, 3.82], [2.94, 2.15, 3.19], [6.83, 7.7, 5.17], [4.96, 3.79, 3.29], [3.89, 1.09, 7.24], [8.42, 2.27, 8.66], [1.58, 1.55, 9.57], [5.86, 10.04, 8.27], [4.37, 3.64, 7.39], [3.72, 0.07, 9.74], [8.44, 1.41, 4.59], [4.12, 5.86, 5.89], [0.42, 7.44, 0.74]], "Fe": [[4.0, 2.14, 0.9], [7.69, 6.22, 7.31], [8.06, 10.2, 9.5], [4.62, 4.33, 9.96], [0.69, 9.56, 9.77], [2.45, 8.67, 1.29], [0.18, 9.8, 1.74], [0.89, 8.55, 5.34], [9.13, 7.83, 8.95], [8.51, 6.36, 0.93], [5.87, 0.14, 0.52], [7.99, 0.02, 1.85], [8.97, 8.39, 6.32], [5.57, 10.0, 5.68], [9.75, 1.18, 0.34], [6.12, 3.24, 1.28], [1.64, 10.37, 3.58], [5.72, 2.02, 9.2], [7.13, 3.39, 6.75], [1.72, 6.27, 4.9], [10.09, 4.19, 7.97], [8.27, 2.52, 2.34], [3.81, 6.11, 8.59], [2.52, 7.48, 6.92], [3.19, 4.3, 1.62], [1.22, 4.36, 3.33], [2.27, 4.11, 9.42], [10.27, 6.32, 6.53], [8.98, 4.1, 4.59], [2.83, 3.64, 5.19], [0.78, 2.51, 1.8], [1.39, 2.53, 7.18], [7.35, 5.07, 2.72], [6.3, 9.38, 3.29], [4.9, 2.41, 5.23], [2.58, 8.14, 9.31], [2.22, 6.48, 2.39], [9.82, 6.46, 3.24], [7.0, 4.19, 9.04], [7.98, 0.44, 7.08], [0.91, 6.35, 8.85], [5.31, 6.61, 3.39], [10.37, 0.3, 5.86], [0.56, 2.29, 4.49], [6.52, 6.55, 9.46], [5.96, 1.39, 2.88], [2.13, 5.03, 7.18]], "P": [[0.6, 4.26, 5.67], [8.9, 5.66, 9.19], [8.41, 6.19, 5.19], [7.7, 7.43, 3.04], [7.72, 9.81, 5.13], [6.01, 1.5, 7.02], [3.48, 2.32, 8.96], [6.11, 5.5, 0.97], [6.96, 3.13, 4.14], [3.5, 5.3, 3.8], [2.4, 6.13, 0.16], [0.33, 3.21, 9.9], [9.51, 4.39, 2.28], [4.6, 8.34, 2.13], [4.61, 7.88, 5.22], [4.18, 0.4, 4.13], [3.83, 9.34, 7.69], [8.98, 8.72, 0.58], [7.56, 1.89, 0.24], [0.45, 8.38, 7.65], [0.94, 8.14, 3.11], [9.84, 0.99, 3.01], [7.35, 8.52, 7.84], [5.69, 5.39, 7.36]], "Si": [[10.14, 0.83, 8.29], [5.06, 8.46, 9.75], [2.09, 0.59, 1.11], [9.34, 2.42, 6.46], [2.38, 1.26, 5.52]]}}, "density": {"method": "The volume that VASP's r²SCAN gave after the learned potential's quench.", "known_error": "Against 31 measured amorphous metals it was 3% high on average, and its root-mean-square error in a change was 9%.", "g_per_cm3": 7.09}}